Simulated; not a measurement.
{"formula": "CdIn2S4", "space_group": "Fd-3m", "property": "relaxed structure and ground state", "method": {"name": "revPBE+D3", "program": "dft", "in_general": "The crystal is relaxed with density functional theory in a plane-wave PAW code, using revPBE+D3, with spin. That is revPBE, a GGA functional, with the D3(BJ) correction for dispersion forces. DFT starts from a learned potential's guess (PET-MAD or PET-OMat) where that lies near the starting structure, and from the starting structure too where the guess goes far. A few collinear magnetic orders are tried wherever a moment survives, and the relaxation keeps the starting symmetry unless such an order lowers it. All this is at 0 K, for perfectly ordered crystals, without zero-point energy, spin–orbit coupling or a Hubbard U.", "caveats": ["It is calculated as a normal spinel, with all the Cd on the tetrahedral sites. Real samples can be partly inverted."]}, "structure": {"origin_choice": 2, "cell": {"a": 10.851}, "sites": [["Cd", "8a", 0.125, 0.125, 0.125], ["In", "16d", 0.5, 0.5, 0.5], ["S", "32e", 0.259, 0.259, 0.259]], "relaxed_in": "revPBE+D3", "starting_structure": "a measured one from the Crystallography Open Database", "before_relaxation": {"space_group": "Fd-3m", "origin_choice": 2, "cell": {"a": 10.797}, "sites": [["Cd", "8a", 0.125, 0.125, 0.125], ["In", "16d", 0.5, 0.5, 0.5], ["S", "32e", 0.261, 0.261, 0.261]]}}, "values": {"volume_Å3_per_atom": 22.82, "density_g_per_cm3": 4.89, "formation_energy_eV_per_atom": -0.67, "band_gap_eV": 1.41, "least_direct_gap_eV": 1.54, "magnetic_order": "none"}, "measured": ["Measured at an unlisted temperature: a = 10.797 Å (Hahn and Klingler, Zeitschrift für anorganische und allgemeine Chemie, 1950; COD 9012323). The relaxed volume is 1.5% larger. In the measured cell, the relaxed fractional coordinates put every atom within 0.04 Å of its measured place."], "notes_on_the_results": {"notes": ["Relaxed CdIn₂S₄: space group Fd-3m, 14 atoms in the primitive cell, 22.82 Å³ per atom, 4.89 g/cm³", "Neighbours: Cd has 4 S at 2.52 Å [CdS₄ tetrahedron]. In has 6 S at 2.62 Å [InS₆ octahedron, angles 86 to 94°]. S has 1 Cd at 2.52 Å and 3 In at 2.62 Å. The shortest In–In distance is 3.84 Å.", "Formation energy: −0.670 eV per atom, from hcp Cd (space group P6_3/mmc), fcc In (space group Fm-3m, not its usual form) and orthorhombic S₈ (space group Fddd).", "Magnetism: no moments survive from a start with parallel spins.", "Band gap (revPBE+D3): 1.41 eV, indirect, from a point near k = (0.59, 0.59, 0) to Γ. The least direct gap is 1.54 eV, at Γ. Here k is in the reciprocal axes of the conventional cell."]}, "run_times": {"this_calculation": ["revPBE+D3 single point, 2 runs (14 atoms): 3 s (5×5×5 k-mesh) and 5 s (3×3×3 k-mesh, spin-polarised) on 4 vCPUs (AMD EPYC).", "revPBE+D3 relaxation (14 atoms, 3×3×3 k-mesh, 4 steps): 11 s on 4 vCPUs (Intel Xeon).", "revPBE+D3 single point with band energies, 3 runs (14 atoms, 3×3×3 k-mesh): from 3 s (bands at 9 k-points) to 7 s (bands at 21 k-points) on 4 vCPUs, summing to 13 s.", "s-dftd3, D3 dispersion energies at several volumes (14 atoms): 1 s on 4 vCPUs (AMD EPYC).", "Together these used 2.2 vCPU-minutes."]}}